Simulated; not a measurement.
{"formula": "TiCo2", "space_group": "P6_3/mmc", "property": "optical response and colour of a metal", "method": {"name": "r²SCAN", "program": "dft", "known_error": "In our tests on 21 metals, its reflectance near 633 nm missed the measured one by 4 percentage points in the median, but by 19 to 28 in copper, TiN and AuAl₂, and in an earlier test by 38 in VN."}, "notes": ["The spectrum is that of independent particles, without local fields or spin–orbit coupling. The free electrons' damping isn't calculated, but taken as 0.1 eV. The transitions between bands are smeared by 0.1 eV, and their lifetimes, which would smooth peaks and dips, are left out.", "A reflectance is a flat surface's at normal incidence, and the colour is that of its mirror reflection in daylight. They and ε are means over polarisations. The film is free-standing and has that mean ε, and the sunlight is AM1.5G. The sphere is far smaller than the wavelength, and a value for a range is a mean over photon energy. The dip is the lowest clear local minimum from 390 to 750 nm, and its place is only rough.", "These are the figures of the magnetic order that is given, and can change much with that order. The plasma energy and colour can be far off if the moments are false.", "The lowest plasmon is taken as the first energy at which ε₁ rises through zero with an ε₂ under 2, or under 5 if that zero is sharp. The strongest peak of energy loss can lie far higher. Over 8 eV ε₁ often grazes zero, so the plasmon can be many eV wide, and another zero could have counted. Its energy hasn't been tested against measurement.", "The remaining notes are on the crystal's structure and ground state.", "A crystal with this formula and space group has been made, but this one began from another, predicted structure, and needn't have the same arrangement of atoms.", "r²SCAN puts the magnetic metals Cr, Fe and Co too low in energy beside many of their compounds, so one that has been made can seem unstable, most of all where that element is among its competing phases.", "r²SCAN can give a metal moments that are too large, or that the real one lacks, and can choose the wrong order."], "values": {"unscreened_plasma_energy_of_free_electrons_eV": 3.19, "least_unscreened_plasma_energy_over_polarisations_eV": 3.0, "polarisation_of_plasmon_and_onset": "along c", "lowest_plasmon_eV": 9.76, "interband_onset_eV": null, "reflectance_percent": {"450 nm": 57, "550 nm": 57, "633 nm": 58, "650 nm": 58}, "permittivity_at_633_nm": {"ε1": -1.8, "ε2": 24}, "dip_in_reflectance": {"wavelength_nm": 490, "reflectance_percent": 56}, "interband_ε2": {"0.5 eV": 103, "0.75 eV": 82, "1 eV": 54, "1.25 eV": 44, "1.5 eV": 32, "2 eV": 23, "3 eV": 24, "5 eV": 8.6}, "plasmonic_quality_−ε1/ε2_at_633_nm": 0.08, "colour_CIELAB": {"L*": 80, "a*": 1, "b*": -1, "C*": 1}, "sunlight_absorbed_by_an_opaque_piece_percent": 36, "daylight_through_a_10_nm_film_percent": 18, "width_of_hyperbolic_range_eV": 0.0, "absorption_of_a_small_sphere_in_water_um2_per_um3": {"400 to 700 nm": 11, "700 to 1350 nm": 3.9}, "mean_interband_ε2_from_800_to_2500_nm": 61}, "structure": {"cell": {"a": 4.738, "c": 7.679}, "sites": [["Ti", "4f", "1/3", "2/3", 0.0606], ["Co", "2a", 0, 0, 0], ["Co", "6h", 0.83, 0.66, 0.25]], "relaxed_in": "r²SCAN", "starting_structure": "a calculated one from the Open Quantum Materials Database"}, "ground_state": {"method": "r²SCAN", "program": "dft", "energy_above_hull_meV_per_atom": 50, "magnetic_order": "ferrimagnetic"}, "notes_on_the_results": {"notes": ["The free electrons' plasma energy is 3.19 eV (3.0 across c and 3.5 along c). The plasmon is given for light polarised along c, where the crystal conducts best. That polarisation's ε₁ first rises through zero at 2.67 eV, but with an ε₂ of 21 that is too damped to count as a plasmon. The lowest zero that is sharp, or has little loss, is the plasmon at 9.76 eV.", "For light polarised along c, the ε₂ of the transitions between bands is already over 1 at 0.3 eV, the lowest energy that is looked at, so no onset is given. A clear window, in which it stays under 1 just above the plasmon, is looked for only where the plasmon lies under 5 eV.", "At 633 nm, depending on the polarisation, it reflects 56% across c and 60% along c, a contrast of 4 points.", "The absorption of a small sphere of it in water has no strong, clear peak between 0.5 and 5 eV, but rises to 57 μm² per μm³ by 5 eV. The sphere's plasmon needs ε₁ near −3.5 and a small ε₂.", "From 2.03 eV to 2.39 eV, ε₁ is negative for one polarisation and positive for another, and that is the widest of several such stretches. But to count as hyperbolic it has to be larger in size than ε₂ in both, and no such range is 0.05 eV wide. Within that stretch it comes nearest at 2.24 eV, where ε is 1.0 + 24i across c and −3.6 + 24i along c."]}, "run_times": {"this_property": ["r²SCAN single point with independent-particle optics (12 atoms, 847 k-points, 206 bands, k·p interpolation between the k-points, spin-polarised): 1.8 min on 16 vCPUs (Intel Xeon)."]}}